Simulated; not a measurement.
{"film": "Ir", "face": "Ir(211)", "precursor": "Ir(hfac)(CO)2", "co_reactants": ["HCOOH"], "abbreviations": {"Hhfac": "hexafluoroacetylacetone (enol), C5H2O2F6", "hfac": "hexafluoroacetylacetonate, C5HO2F6"}, "about": "A calculated cycle of thermal atomic layer deposition (ALD), in growth on one face of the film itself, so it says nothing of nucleation on another material. Its values are calculated, and use a measurement only where they say so. The precursor and the process may never have been tried, and volatility wasn't calculated. * marks an adsorbed species, (g) a gas and (s) a solid. Formulas show which atoms are joined, and no multiple bonds.", "caveat": "In rev-vdW-DF2's tests of this slab with Cl, CO and an adatom, a finer k-mesh than the energies' moved an energy of adsorption by up to 0.008 eV (0.4%), a wider cell (where the site was the same) by 0.009 eV (0.5%), and more held layers by 0.02 eV (1.2%), where the percentages are of those energies' mean size.", "series": ["Thermal ALD on Ir(211) with HCOOH, in which the metal's precursor changes", "Thermal ALD on Ir(211) from Ir(hfac)(CO)2, in which the co-reactant changes", "Thermal ALD from Ir(hfac)(CO)2 and HCOOH, in which the film or its face changes"], "conditions": "Ir(hfac)(CO)2 at 10 Pa for 2 s, then HCOOH at 100 Pa for 10 s, each followed by 5 s in vacuum.", "method": {"slab": "The slab was cut from the crystal at rev-vdW-DF2's lattice (a = 3.859 Å), and is 8.5 Å thick, with its lowest 50% of atoms held. It has (111) terraces three atoms wide, between (100) steps.", "dft": "Plane-wave PAW DFT in our DFT code. Each adsorbed fragment and each step was calculated alone on a slab about 11 to 14 Å wide. Learned potentials proposed poses and paths, and rev-vdW-DF2 gave the structures and the adsorbates' harmonic vibrations. r²SCAN+rVV10, optB88-vdW and RPBE are single points on those. optB88-vdW is close kin to rev-vdW-DF2, so their agreement shows little. RPBE has no dispersion, and can leave a molecule unbound on those structures, which acts as a false barrier to its landing, so its kinetics means little for bulky precursors.", "network": "The steps were listed by rule: the loss of each ligand, the scissions of small fragments, chosen transfers of H and of ligands, and the ways to volatile products. A step outside that list may be faster. A metal complex or silane that any of our cycles doses is taken only in the pose in which it lands, even where a step makes it on the face. Some have a form that is lower by 0.2 to about 2 eV, so such a step can be far too slow. A larger ligand breaks down only by the one or two routes that a rough search with the learned potential PET-MAD found easiest, and takes H in one order. That choice matters: for one Ru precursor, adding other cycles' carbon fragments cut the growth 7 to 600 times, and the precursor's own deposition thousands of times.", "rates": "Harmonic transition-state theory, on the adsorbates' own modes less a saddle's lowest, with those under 50 cm⁻¹ raised to that, and ideal gases with their full entropy. There's no tunnelling, and equivalent paths count once. Diffusion and a molecule's landing in its adsorbed state are assumed to have no barrier. An atom joins or leaves a solid, with no barrier, as a bare adatom. On a flat face a lone one usually lies well above the solid, so the last ligand may leave more easily at a real step or island. A metal atom can also do so with one of the face's O, as at a kink, and in a further run with one halogen. Either can give etching, which may or may not be real. Where DFT's layers of a compound film's own elements, or of Al or Zn, gather into islands, atoms also pass straight between those and the solids, which can speed etching as well as growth, though a step's values are a lone adatom's. Other atoms first have to leave theirs.", "simulation": "Our own mean-field rate equations, with 15 sites a nm² and nothing fitted to measurements, ran from the clean face for up to 100 cycles. Residues can go on building up for thousands, so even a growth that isn't marked as still changing may later fall, or stop. By-products never return, one with a metal, Si or B but no C or H leaves no faster than its vapour pressure in that functional allows (where it isn't also a reactant, and the calculated solids and 100 Pa of O2 can make it up; RPBE's is often many powers of ten above the others', and can give false etching), and the face keeps its structure. In a cycle, residues stay on top and block the face, and a solid that their chemical potentials favour is only noted. The precursor was also run by itself, on the steps that all its cycles on this face share, and once more with its metal's carbides, nitrides, oxides and phosphides free to grow and one atomic layer of the film within reach. Any carbon of its own can also become graphite, with no barrier, in a third such run, and in no other. In those three its own O, and its N except on a nitride, are crowded as its other fragments are. No other solid has a surface of its own, so the model can miss the growth of an oxide that ends a real window. The cycles ended sooner only where they repeated exactly, or were very slow to integrate. Any others are marked as still changing if their deposit varied by over 5% plus 0.005 atoms a nm² in the last 30, unless they swing. A swing's mean can depend on the time steps. Bare foreign adatoms that are under 1e-20 a site name no solid, unless the face also holds islands of them, or bare carbon chains.", "crowding": "A fragment's binding weakens as in DFT's layers of it, or of one with the same two or more atoms other than H, and steeply beyond the densest, which a small cell can make too sharp for a large ligand. Any other, and NH3, is raised by the layer's spreading pressure times its van der Waals footprint, and if it's volatile by at most its binding. Any attraction in DFT's layers is left out, unless single atoms gather into islands. A gas with a calculated vapour pressure counts as volatile above 1e-4 Pa, a sharp switch that can itself start or stop the growth. Only this cycle's own layers lend their curves, so another cycle on this face may crowd the same fragment differently. A molecule that may lie on top of the layer takes almost no room, so one that evaporates slowly can pile up past a layer. A metal complex's saddle is raised as its reactants are, and any other by the mean of its two sides. There are no hydrogen bonds between unlike species, so NH3 and H2O are hindered too much. In 5678 of our rev-vdW-DF2 calculations of a fragment or a saddle in a layer of another, made after this rule was chosen, the mean rise was 0.52 eV, and 0.80 eV by this rule, whose mean error was 0.50 eV (77% of the rises' mean size). 40% of those layers were of O, CO, Cl or F, and 75% on pure metals. A full layer can jam, since a step's products need their whole size in it, which can give a false lack of growth. Growth can be very sensitive to those sizes: making one residue 7% smaller cut one cycle's a hundredfold, and giving fragments that differ only in H their own sizes, in place of one, moved some onsets by over 200 K, in several functionals alike. The model also assumes that H crowds only H, that bare metal atoms crowd only each other, that a co-reactant's own O, N, halogen, Si, B, Al or Zn species crowd only each other (but for O beside a halide or oxide precursor), and that all the rest crowd each other. In DFT's layers those groups do crowd each other. The assumption stands in for a real layer's defects and for reactions on top of it, so the groups' amounts can add up to more than a real face holds. One further run has a single group. Where a layer was calculated in two cells, and its lone fragment binds more strongly in the wider one than in the narrower, that gain is left out, as is any smaller repulsion."}, "checks_against_measurements": ["This model missed our pass mark against published processes (70% of each outcome right, and temperatures within 50 K, better than guessing their median and 75% in order). So did an earlier version, whose cases guided its changes. It ran at its own doses, on flat faces, and is fitted to no case, but wasn't built blind to any. Growth counted, self-limited or not, at any temperature that the paper tried, unless one foreign solid stayed favoured. The figures are rev-vdW-DF2's. Its new cases are too few for a pass. Of 6 processes that grew the metal, it grew it in 3, but all of those are just old cases with one more dose. In 6 that grew an oxide or a nitride, it grew no metal, but nothing else either. For 7 precursors, its temperatures of decomposition were a mean 219 K from the published ones (42% of the absolute temperature; +162 K with its sign), or 120 K (23%; +40 K) if their carbon can become graphite, against 85 K for guessing their median. Many of the published ones are only upper bounds, and one is disputed. On the old cases, which are no test of the changes, it grew the metal in 19 of the 24 that did (RPBE in 4, and rev-vdW-DF2 in 2 if every adsorbate crowds every other), and wrongly in 3 of the 11 that didn't. It was off by 78 K (16%; +58 K) in 18 lowest reported temperatures of growth, against 47 K for guessing, and by 267 K (50%; +255 K) in 8 of decomposition, or 126 K (24%; +37 K) with graphite, against 86 K. Temperatures outside 50 to 650 °C count as those ends, and without graphite 9 of the 15 precursors didn't decompose below 650 °C. Most of the processes that grew the metal burn the ligands of Ru, Rh or Ir, and none confirms the model's growth from a chloride, or of a silicide or an aluminide.", "Against the tabulated enthalpies of 26 whole reactions of 12 precursors (halides, carbonyls and RuO₄), for each molecule of precursor, the mean absolute error was 1.57 eV (47% of the mean size) in rev-vdW-DF2, 1.59 (47%) in r²SCAN+rVV10, 1.94 (57%) in optB88-vdW and 1.76 (52%) in RPBE. Every one was too far uphill in every method, so the methods' spread doesn't show this error. VASP repeated three of them in all but RPBE, and was a further 0.05 to 0.36 eV uphill (2% to 13% of the error). In rev-vdW-DF2, 93 differences between them of over 0.3 eV (5.1 on average) were 15% off, and 95% had the right sign. So rev-vdW-DF2 missed our pass mark (0.5 eV and 15%). For 3 that burn two precursors' ligands, the mean absolute error was 5.53 eV (8.9% of the mean size) in rev-vdW-DF2, 4.46 (7.1%) in r²SCAN+rVV10, 5.67 (9.1%) in optB88-vdW and 4.88 (7.8%) in RPBE. So rev-vdW-DF2 missed our pass mark (the same).", "Against 15 barriers of small molecules on Ru, Rh, Ir and NiAl, derived from measurements (three are those of functionals that match molecular beams, one of them RPBE), the mean absolute error was 0.41 eV (46% of the mean size) in rev-vdW-DF2, 0.50 (55%) in r²SCAN+rVV10, 0.35 (39%) in optB88-vdW and 0.16 (18%) in RPBE. On average rev-vdW-DF2 put the 7 from the gas 0.56 eV (77%) too low, the 5 splittings on the surface 0.29 eV (31%) too low and the 3 recombinations 0.28 eV (22%) too high. In rev-vdW-DF2, 29 differences between them of over 0.2 eV (0.87 on average) were 58% off, and 86% had the right sign. So rev-vdW-DF2 missed our pass mark (0.2 eV and 25%, with differences under 50% off and 85% right in sign). RPBE met it. Trends between faces are barely tested. No measured case had a halogen, a precursor or a large ligand, or was on Mo or a silicide.", "Against 9 binding energies of H, O and small molecules on Ru, Rh and Ir, derived from measurements, the mean absolute error was 0.33 eV (29% of the mean size) in rev-vdW-DF2, 0.49 (43%) in r²SCAN+rVV10, 0.33 (29%) in optB88-vdW and 0.29 (25%) in RPBE. In rev-vdW-DF2, all of them were too strong. RPBE's error is mostly that of NH₃ and two alkanes, which it binds too weakly or not at all. In rev-vdW-DF2, 7 differences between them of over 0.2 eV (0.61 on average) were 25% off, and 100% had the right sign. So rev-vdW-DF2 missed our pass mark (0.2 eV and 25%, with differences under 50% off and 85% right in sign). Trends between faces are barely tested. No measured case had a halogen, a precursor or a large ligand, or was on Mo or a compound."], "this_network": {"fragments": 61, "steps": {"with a saddle": 92, "with no saddle on their lowest proposed path": 2, "with an estimated top": 1, "dropped, since a fragment of theirs falls apart by itself": 1}, "layers": 13}, "how_steps_are_given": "Each functional's list is the reaction energy and the barrier (electronic, in eV), and log10 of the rate constant per second at 200, 300 and 400 °C. All are for the bare face, and count from reactants that lie apart, so crowding changes them. A rate is the constant times each reactant's coverage, and a landing's is for one site at its dose's pressure. The bonds and the prefactor are rev-vdW-DF2's, and the prefactor goes with the electronic barrier at 300 °C. The lists of fastest steps rank only scissions, chosen transfers and desorption, and not additions or most other reverse steps, which may be faster.", "cycle": {"simulation": "rev-vdW-DF2's at 400 °C", "outcome": "self-limited growth", "its last cycle's balance for each Ir atom, to two figures, without traces but with side reactions, which an endless supply of gas can make huge": "Ir(hfac)(CO)2(g) + 14000 HCOOH(g) → Ir(s) + 0.95 CF3CHO(g) + 0.074 CF2CO(g) + 8400 CO2(g) + 5800 CO(g) + 8400 H2(g) + 5800 H2O(g) + 3 HF(g)", "route": "One closed route along that cycle's net flows, for one unit of Ir. Others run beside it, so its net reaction needn't be the balance.", "net": {"reaction": "Ir(hfac)(CO)2(g) + 2 HCOOH(g) → Ir(s) + CF3CHO(g) + 7 CO(g) + 1/2 H2(g) + 3 HF(g)", "electronic energy, and free energy at 200, 300 and 400 °C with each gas at 1 bar, in eV": {"rev-vdW-DF2": [5.96, -1.04, -2.35, -3.65], "r²SCAN+rVV10": [6.64, -0.36, -1.67, -2.97], "optB88-vdW": [5.68, -1.33, -2.63, -3.93], "RPBE": [4.49, -2.51, -3.81, -5.11]}, "agreement": "The functionals agree on the sign at 300 °C, where they differ by up to 2.14 eV, or 82% of its mean size.", "by_other_methods": {"about": "Enthalpy at 298 K, partly from measurement. The gases and the solid's free atoms are in each method, in Gaussians, with rev-vdW-DF2's vibrations. The atoms condense by their elements' measured enthalpies of sublimation (CRC Handbook, 2000), and a compound forms from its elements in rev-vdW-DF2. It has no spin–orbit coupling, whose lowering of a heavy atom would put deposition further downhill. No rate or simulation uses it. Against the tabulated enthalpies of 12 reductions of gaseous halides and oxides by H₂, the mean absolute error was 0.46 eV (20% of the mean size) in ωB97M-V, 0.55 (23%) in ωB97M(2) and 0.35 (15%) in CCSD(T). So ωB97M-V missed our pass mark (0.5 eV and 15%). On the 26 reactions by which the slabs' methods were checked, the mean absolute error was 0.72 eV (21% of the mean size) in ωB97M-V, 0.85 (25%) in ωB97M(2) and 0.32 (9.4%) in CCSD(T). On the 3 that burn ligands, the mean absolute error was 1.68 eV (2.7% of the mean size) in ωB97M-V, 1.68 (2.7%) in ωB97M(2) and 0.32 (2.1%) in CCSD(T) (on the 1 that gave a value). No scored case had Rh or Ir.", "enthalpy_at_25_°C_eV": {"CCSD(T)": 2.79, "ωB97M-V": 3.07, "ωB97M(2)": 3.55}}}, "doses": [{"dose": "Ir(hfac)(CO)2", "sum": "Ir(hfac)(CO)2(g) → Ir(s) + CF3CHO(g) + 3 CO(g) + CF2* + CF*", "steps": [{"step": "Ir(hfac)(CO)2(g) → Ir(hfac)(CO)2*", "rev-vdW-DF2": [-4.2, 0.0, 3.6, 3.5, 3.5], "r²SCAN+rVV10": [-5.01, 0.0, 3.6, 3.5, 3.5], "optB88-vdW": [-4.12, 0.0, 3.6, 3.5, 3.5], "RPBE": [-1.64, 0.0, 3.6, 3.5, 3.5]}, {"step": "Ir(hfac)(CO)2* → Ir(hfac)(CO)* + CO*", "rev-vdW-DF2": [-0.77, 0.02, 12.7, 12.8, 12.8], "r²SCAN+rVV10": [-0.87, 0.01, 12.8, 12.8, 12.8], "optB88-vdW": [-0.74, 0.01, 12.8, 12.8, 12.8], "RPBE": [-0.8, 0.0, 12.9, 12.9, 12.9], "bonds_at_the_saddle": "Ir–C 2.30 Å", "log10_prefactor": 12.9}, {"step": "Ir(hfac)(CO)* → Ir(CO)* + hfac*", "note": "Its lowest proposed path had no saddle. Any further barrier is the height of a pose on that path over the lowest one.", "rev-vdW-DF2": [-0.36, 0.26, 11.0, 11.6, 12.0], "r²SCAN+rVV10": [-0.33, 0.28, 10.8, 11.4, 11.9], "optB88-vdW": [-0.35, 0.17, 11.9, 12.4, 12.7], "RPBE": [-0.86, 0.0, 13.0, 13.1, 13.1], "log10_prefactor": 13.9}, {"step": "hfac* → CHC(CF3)O* + CF3CO*", "rev-vdW-DF2": [-0.48, 0.61, 7.0, 8.1, 8.9], "r²SCAN+rVV10": [-0.49, 0.65, 6.6, 7.7, 8.6], "optB88-vdW": [-0.47, 0.59, 7.2, 8.3, 9.0], "RPBE": [-0.75, 0.59, 7.1, 8.2, 9.0], "bonds_at_the_saddle": "C–C 2.08 Å", "log10_prefactor": 13.4}, {"step": "CHC(CF3)O* → CF3CO* + CH*", "rev-vdW-DF2": [-0.52, 0.89, 4.3, 5.9, 7.0], "r²SCAN+rVV10": [-0.63, 0.89, 4.3, 5.8, 6.9], "optB88-vdW": [-0.47, 0.96, 3.5, 5.2, 6.4], "RPBE": [-0.51, 1.02, 2.9, 4.7, 5.9], "bonds_at_the_saddle": "C–C 1.81 Å", "log10_prefactor": 13.7}, {"step": "CF3CO* → CF2CO* + F*", "rev-vdW-DF2": [-0.2, 1.14, 1.5, 3.5, 5.0], "r²SCAN+rVV10": [-0.41, 1.23, 0.5, 2.8, 4.3], "optB88-vdW": [-0.12, 1.12, 1.7, 3.7, 5.2], "RPBE": [0.47, 1.28, 0.0, 2.3, 3.9], "bonds_at_the_saddle": "C–F 2.07 Å", "log10_prefactor": 13.6}, {"step": "CF2CO* → CF2* + CO*", "rev-vdW-DF2": [-1.67, 0.18, 13.0, 13.1, 13.1], "r²SCAN+rVV10": [-1.66, 0.35, 11.3, 11.9, 12.4], "optB88-vdW": [-1.76, 0.07, 13.0, 13.1, 13.1], "RPBE": [-2.33, 0.0, 13.0, 13.1, 13.1], "bonds_at_the_saddle": "C–C 1.80 Å", "log10_prefactor": 14.6}, {"step": "Ir(CO)* → Ir* + CO*", "rev-vdW-DF2": [-0.03, 0.45, 8.0, 8.8, 9.3], "r²SCAN+rVV10": [-0.07, 0.46, 7.9, 8.7, 9.3], "optB88-vdW": [-0.03, 0.46, 7.8, 8.6, 9.2], "RPBE": [-0.01, 0.52, 7.1, 8.1, 8.8], "bonds_at_the_saddle": "Ir–C 2.41 Å", "log10_prefactor": 12.7}, {"step": "CO* → CO(g)", "times": "3", "rev-vdW-DF2": [2.45, 2.45, -9.7, -5.3, -2.3], "r²SCAN+rVV10": [2.71, 2.71, -12.5, -7.6, -4.2], "optB88-vdW": [2.4, 2.4, -9.1, -4.8, -1.9], "RPBE": [2.14, 2.14, -6.4, -2.6, 0.1], "log10_prefactor": 16.2}, {"step": "CH* → C* + H*", "rev-vdW-DF2": [0.05, 0.94, 4.4, 6.0, 7.1], "r²SCAN+rVV10": [-0.08, 0.89, 4.9, 6.4, 7.4], "optB88-vdW": [0.09, 0.99, 3.9, 5.5, 6.7], "RPBE": [0.12, 0.99, 3.9, 5.5, 6.7], "bonds_at_the_saddle": "C–H 1.51 Å", "log10_prefactor": 14.2}, {"step": "CF3CO* + H* → CF3CHO*", "rev-vdW-DF2": [0.56, 0.82, 4.2, 5.7, 6.8], "r²SCAN+rVV10": [0.65, 0.85, 3.8, 5.4, 6.5], "optB88-vdW": [0.49, 0.82, 4.1, 5.6, 6.7], "RPBE": [0.64, 0.9, 3.2, 4.9, 6.1], "bonds_at_the_saddle": "C–H 1.44 Å", "log10_prefactor": 12.9}, {"step": "CF3CHO* → CF3CHO(g)", "rev-vdW-DF2": [1.89, 1.89, -1.5, 1.9, 4.2], "r²SCAN+rVV10": [2.22, 2.22, -5.0, -1.0, 1.7], "optB88-vdW": [1.92, 1.92, -1.7, 1.7, 4.0], "RPBE": [1.03, 1.03, 7.7, 9.5, 10.7], "log10_prefactor": 18.5}, {"step": "C* + F* → CF*", "rev-vdW-DF2": [0.16, 1.2, 0.4, 2.6, 4.1], "r²SCAN+rVV10": [0.34, 1.38, -1.5, 1.0, 2.8], "optB88-vdW": [0.21, 1.28, -0.4, 1.9, 3.6], "RPBE": [0.08, 1.3, -0.7, 1.7, 3.4], "bonds_at_the_saddle": "C–F 1.88 Å", "log10_prefactor": 13.1}, {"step": "Ir* → Ir(s)", "reaction_energy_eV": {"rev-vdW-DF2": -0.52, "r²SCAN+rVV10": -0.51, "optB88-vdW": -0.49, "RPBE": -0.47}}]}, {"dose": "HCOOH", "sum": "2 HCOOH(g) + CF2* + CF* → 4 CO(g) + 1/2 H2(g) + 3 HF(g)", "steps": [{"step": "HCOOH(g) → HCOOH*", "times": "2", "rev-vdW-DF2": [-1.11, 0.0, 5.1, 5.0, 5.0], "r²SCAN+rVV10": [-1.35, 0.0, 5.1, 5.0, 5.0], "optB88-vdW": [-1.12, 0.0, 5.1, 5.0, 5.0], "RPBE": [-0.47, 0.0, 5.1, 5.0, 4.9]}, {"step": "HCOOH* → COOH* + H*", "times": "2", "rev-vdW-DF2": [-1.01, 0.1, 11.7, 11.8, 11.9], "r²SCAN+rVV10": [-1.17, 0.06, 12.1, 12.1, 12.2], "optB88-vdW": [-0.94, 0.16, 11.1, 11.3, 11.5], "RPBE": [-0.99, 0.21, 10.6, 10.9, 11.1], "bonds_at_the_saddle": "C–H 1.16 Å", "log10_prefactor": 12.7}, {"step": "COOH* → CO* + OH*", "times": "2", "rev-vdW-DF2": [-1.0, 0.43, 9.3, 10.0, 10.6], "r²SCAN+rVV10": [-1.12, 0.46, 8.9, 9.7, 10.3], "optB88-vdW": [-1.03, 0.4, 9.6, 10.3, 10.8], "RPBE": [-1.04, 0.41, 9.5, 10.2, 10.7], "bonds_at_the_saddle": "C–O 1.62 Å", "log10_prefactor": 13.8}, {"step": "CF2* → CF* + F*", "rev-vdW-DF2": [-0.61, 0.67, 5.7, 6.9, 7.7], "r²SCAN+rVV10": [-0.72, 0.68, 5.6, 6.8, 7.7], "optB88-vdW": [-0.59, 0.66, 5.8, 7.0, 7.8], "RPBE": [-0.51, 0.76, 4.8, 6.1, 7.1], "bonds_at_the_saddle": "C–F 1.78 Å", "log10_prefactor": 12.8}, {"step": "CF* → C* + F*", "times": "2", "rev-vdW-DF2": [-0.16, 1.04, 2.5, 4.4, 5.7], "r²SCAN+rVV10": [-0.34, 1.03, 2.6, 4.5, 5.8], "optB88-vdW": [-0.21, 1.07, 2.2, 4.1, 5.5], "RPBE": [-0.08, 1.22, 0.6, 2.8, 4.3], "bonds_at_the_saddle": "C–F 1.88 Å", "log10_prefactor": 13.5}, {"step": "OH* + F* → HF* + O*", "times": "2", "rev-vdW-DF2": [0.56, 0.6, 6.8, 7.8, 8.4], "r²SCAN+rVV10": [0.73, 0.74, 5.3, 6.5, 7.4], "optB88-vdW": [0.58, 0.62, 6.6, 7.6, 8.3], "RPBE": [0.45, 0.65, 6.3, 7.4, 8.1], "bonds_at_the_saddle": "F–H 1.09 Å, H–O 1.32 Å", "log10_prefactor": 13.1}, {"step": "C* + O* → CO*", "times": "2", "rev-vdW-DF2": [-0.77, 1.3, -0.9, 1.5, 3.2], "r²SCAN+rVV10": [-0.7, 1.4, -1.9, 0.7, 2.5], "optB88-vdW": [-0.83, 1.34, -1.3, 1.1, 2.9], "RPBE": [-1.08, 1.45, -2.5, 0.2, 2.1], "bonds_at_the_saddle": "C–O 1.97 Å", "log10_prefactor": 13.0}, {"step": "CO* → CO(g)", "times": "4", "values": "as above"}, {"step": "F* + H* → HF*", "rev-vdW-DF2": [0.85, 1.17, 1.5, 3.6, 5.1], "r²SCAN+rVV10": [1.05, 1.37, -0.6, 1.9, 3.6], "optB88-vdW": [0.84, 1.18, 1.4, 3.5, 5.0], "RPBE": [0.73, 1.1, 2.2, 4.2, 5.6], "bonds_at_the_saddle": "F–H 1.25 Å", "log10_prefactor": 13.9}, {"step": "HF* → HF(g)", "times": "3", "rev-vdW-DF2": [0.28, 0.28, 11.3, 11.7, 12.0], "r²SCAN+rVV10": [0.39, 0.39, 10.1, 10.7, 11.1], "optB88-vdW": [0.29, 0.29, 11.2, 11.6, 11.9], "RPBE": [0.02, 0.02, 13.0, 13.1, 13.1], "log10_prefactor": 14.2}, {"step": "2 H* → H2*, with no saddle by assumption", "times": "1/2", "note": "Many starts of H2* fell apart as they relaxed on the learned potential PET-MAD, so the simulation lets it split and rejoin with no saddle, beside any path that has one. DFT didn't test that.", "reaction_energy_eV": {"rev-vdW-DF2": 1.48, "r²SCAN+rVV10": 1.76, "optB88-vdW": 1.35, "RPBE": 1.31}}, {"step": "H2* → H2(g)", "times": "1/2", "rev-vdW-DF2": [0.06, 0.06, 11.6, 11.6, 11.5], "r²SCAN+rVV10": [0.07, 0.07, 11.5, 11.5, 11.4], "optB88-vdW": [0.07, 0.07, 11.4, 11.4, 11.4], "RPBE": [-0.02, 0.0, 12.4, 12.2, 12.1], "log10_prefactor": 12.1}]}]}, "competing_reactions": {"fastest_steps_of_each_reactant_and_ligand": {"Ir(hfac)(CO)2*": [{"step": "Ir(hfac)(CO)2* → Ir(hfac)(CO)* + CO*", "values": "as above"}, {"step": "Ir(hfac)(CO)2* → Ir(CO)2* + hfac*", "rev-vdW-DF2": [-0.79, 0.31, 9.7, 10.3, 10.8], "r²SCAN+rVV10": [-0.79, 0.34, 9.4, 10.0, 10.5], "optB88-vdW": [-0.74, 0.26, 10.2, 10.8, 11.1], "RPBE": [-1.18, 0.08, 12.2, 12.4, 12.5], "bonds_at_the_saddle": "Ir–O 3.08 Å", "log10_prefactor": 13.0}, {"step": "Ir(hfac)(CO)2* + H* → Ir(CO)2* + Hhfac*", "note": "Its top isn't a converged saddle, but is held where a learned potential's was.", "rev-vdW-DF2": [-0.38, 1.29, -0.1, 2.3, 3.9], "r²SCAN+rVV10": [-0.37, 1.4, -1.4, 1.2, 3.1], "optB88-vdW": [-0.34, 1.28, -0.1, 2.3, 4.0], "RPBE": [-0.63, 1.22, 0.6, 2.9, 4.5], "log10_prefactor": 13.6}, {"step": "Ir(hfac)(CO)2* → Ir(hfac)(CO)2(g)", "rev-vdW-DF2": [4.2, 4.2, -26.5, -18.7, -13.3], "r²SCAN+rVV10": [5.01, 5.01, -35.1, -25.8, -19.3], "optB88-vdW": [4.12, 4.12, -25.7, -18.0, -12.7], "RPBE": [1.64, 1.64, 0.7, 3.8, 5.9], "log10_prefactor": 18.2}], "HCOOH*": [{"step": "HCOOH* → COOH* + H*", "values": "as above"}, {"step": "HCOOH* → HCOO* + H*", "rev-vdW-DF2": [-1.2, 0.24, 11.6, 11.8, 11.9], "r²SCAN+rVV10": [-1.36, 0.28, 11.2, 11.4, 11.7], "optB88-vdW": [-1.18, 0.24, 11.6, 11.8, 12.0], "RPBE": [-1.13, 0.2, 12.0, 12.1, 12.2], "bonds_at_the_saddle": "O–H 1.57 Å", "log10_prefactor": 13.9}, {"step": "hfac* + HCOOH* → Hhfac* + HCOO*", "rev-vdW-DF2": [-0.79, 0.41, 7.4, 8.2, 8.8], "r²SCAN+rVV10": [-0.95, 0.4, 7.5, 8.3, 8.8], "optB88-vdW": [-0.79, 0.36, 8.0, 8.7, 9.1], "RPBE": [-0.58, 0.5, 6.5, 7.4, 8.1], "bonds_at_the_saddle": "O–H 1.63 Å, O–H 1.01 Å", "log10_prefactor": 11.8}, {"step": "HCOOH* → HCOOH(g)", "rev-vdW-DF2": [1.11, 1.11, 5.1, 7.1, 8.4], "r²SCAN+rVV10": [1.35, 1.35, 2.7, 5.0, 6.7], "optB88-vdW": [1.12, 1.12, 5.0, 7.0, 8.3], "RPBE": [0.47, 0.47, 12.0, 12.7, 13.1], "log10_prefactor": 16.9}], "CO*": [{"step": "CO* → CO(g)", "values": "as above"}, {"step": "CO* → C* + O*", "rev-vdW-DF2": [0.77, 2.07, -9.9, -6.1, -3.5], "r²SCAN+rVV10": [0.7, 2.1, -10.2, -6.4, -3.7], "optB88-vdW": [0.83, 2.17, -11.0, -7.0, -4.3], "RPBE": [1.08, 2.54, -14.8, -10.2, -7.0], "bonds_at_the_saddle": "C–O 1.97 Å", "log10_prefactor": 12.1}], "hfac*": [{"step": "hfac* + HCOOH* → Hhfac* + HCOO*", "values": "as above"}, {"step": "hfac* → CHC(CF3)O* + CF3CO*", "values": "as above"}, {"step": "hfac* → CF3C(O)CC(CF3)O* + H*", "rev-vdW-DF2": [-0.26, 0.77, 5.7, 7.0, 7.9], "r²SCAN+rVV10": [-0.3, 0.81, 5.4, 6.7, 7.7], "optB88-vdW": [-0.25, 0.8, 5.5, 6.8, 7.7], "RPBE": [-0.39, 0.68, 6.7, 7.8, 8.6], "bonds_at_the_saddle": "C–H 1.44 Å", "log10_prefactor": 13.8}]}, "the_precursor_alone": {"about": "One dose and purge of the precursor on the clean face at 400 °C, in rev-vdW-DF2's simulation.", "gases_given_off_less_taken_up_per_nm2": {"CO(g)": 12, "Ir(hfac)(CO)2(g)": -4.1, "CF3CHO(g)": 3.6, "HF(g)": 0.49, "CF2CO(g)": 0.21}, "left_on_each_nm2": {"CF*": 4.2, "CF2*": 4.2, "F*": 0.17}, "one_of_its_routes": "Ir(hfac)(CO)2(g) → Ir(s) + CF3CHO(g) + 3 CO(g) + CF2* + CF*", "steps": [{"step": "Ir(hfac)(CO)2(g) → Ir(hfac)(CO)2*", "values": "as above"}, {"step": "Ir(hfac)(CO)2* → Ir(hfac)(CO)* + CO*", "values": "as above"}, {"step": "Ir(hfac)(CO)* → Ir(CO)* + hfac*", "values": "as above"}, {"step": "hfac* → CHC(CF3)O* + CF3CO*", "values": "as above"}, {"step": "CHC(CF3)O* → CF3CO* + CH*", "values": "as above"}, {"step": "CF3CO* → CF2CO* + F*", "values": "as above"}, {"step": "CF2CO* → CF2* + CO*", "values": "as above"}, {"step": "Ir(CO)* → Ir* + CO*", "values": "as above"}, {"step": "CO* → CO(g)", "times": "3", "values": "as above"}, {"step": "CH* → C* + H*", "values": "as above"}, {"step": "CF3CO* + H* → CF3CHO*", "values": "as above"}, {"step": "CF3CHO* → CF3CHO(g)", "values": "as above"}, {"step": "C* + F* → CF*", "values": "as above"}, {"step": "Ir* → Ir(s)", "values": "as above"}]}, "by_thermodynamics": {"about": "Each reactant's most favourable overall reaction by itself or with the film, whatever its rate, among the calculated solids and this network's gases, by rev-vdW-DF2's free energy at 300 °C.", "Ir(hfac)(CO)2": {"reaction": "Ir(hfac)(CO)2(g) → 5/6 IrF6(s) + 1/6 Ir(s) + 5 C(s) + 2 CO2(g) + HF(g)", "electronic energy, and free energy at 200, 300 and 400 °C with each gas at 1 bar, in eV": {"rev-vdW-DF2": [-0.59, -1.8, -2.03, -2.26], "r²SCAN+rVV10": [-0.62, -1.82, -2.05, -2.28], "optB88-vdW": [-0.9, -2.1, -2.33, -2.56], "RPBE": [0.02, -1.19, -1.42, -1.65]}, "agreement": "The functionals agree on the sign at 300 °C, where they differ by up to 0.91 eV, or 46% of its mean size."}, "HCOOH": {"reaction": "HCOOH(g) → 3/4 CO2(g) + 1/4 CH4(g) + 1/2 H2O(g)", "electronic energy, and free energy at 200, 300 and 400 °C with each gas at 1 bar, in eV": {"rev-vdW-DF2": [-0.48, -0.78, -0.84, -0.9], "r²SCAN+rVV10": [-0.51, -0.81, -0.87, -0.93], "optB88-vdW": [-0.5, -0.8, -0.86, -0.92], "RPBE": [-0.62, -0.92, -0.98, -1.04]}, "agreement": "The functionals agree on the sign at 300 °C, where they differ by up to 0.14 eV, or 16% of its mean size."}}, "decomposition_in_the_gas": {"method": "Single points in Gaussian bases in our DFT code, on PBE0-D3(BJ) structures, for the single steps that a search with the learned potential OrbMol-v2 found likeliest. Saddles have transition-state theory's rates, and bonds that break without one a ceiling, from rejoining at every collision. The rates are for 10 Pa of the vapour in 100 Pa of N2, and are forward ones alone, so less is lost where the products rejoin. Surfaces, chains and routes of several steps aren't counted, and can be far faster. Against 5 measured rates of silanes' and aluminium alkyls' eliminations at high pressure, the rates were off by a mean factor of 18.1 in ωB97M-V, 19.8 in PBE0-D3(BJ) and 86.0 in r²SCAN-D4. As free-energy barriers, in ωB97M-V, 8 differences between them of over 0.2 eV (0.68 on average) were 29% off, and 100% had the right sign. So ωB97M-V missed our pass mark (tenfold, with differences under 50% off and 85% right in sign). No transition metal's rate was checked, nor the slowing at low pressure. These rates aren't in the simulation.", "Ir(hfac)(CO)2": {"fastest_at_400_°C": "Ir(hfac)(CO)2 → Ir(hfac)(CO) + CO", "log10 of a ceiling on the calculated channels' forward rate per second at 200, 300 and 400 °C": {"ωB97M-V": [-11.9, -6.6, -2.9], "PBE0-D3(BJ)": [-14.6, -9.0, -4.9], "r²SCAN-D4": [-12.3, -7.7, -4.5], "ωB97M(2)": [-13.8, -8.2, -4.3], "CCSD(T)": [-13.0, -7.5, -3.6]}}, "HCOOH": {"fastest_at_400_°C": "HCOOH → H2O + CO", "log10 of the calculated channels' forward rate per second at 200, 300 and 400 °C": {"ωB97M-V": [-18.4, -13.1, -9.4], "PBE0-D3(BJ)": [-18.0, -12.8, -9.1], "r²SCAN-D4": [-16.7, -11.7, -8.2], "ωB97M(2)": [-18.3, -13.0, -9.3], "CCSD(T)": [-18.4, -13.1, -9.3]}}}}, "simulated_growth": {"about": "Simulated every 25 °C. Growth is the metal's atoms a nm² in the last cycle, and counts from 0.15. It's unlimited, as in chemical vapour deposition, if it's over 30 or if a dose of the precursor by itself still deposits over a quarter as much after 200 to 1,900 s of it, on the shared steps, which lack any traps or routes that this cycle's add. That deposit may then still be changing, by tenfold or more. What one reactant deposits otherwise is named at about that share, and etching is a net loss of the metal. Such rates assume an endless supply of gas. Self-limited growth needn't be saturated, since the cycle may clear the residues that stop a reactant by itself. A window is where growth is self-limited, the metal's share of the deposit is within 9 at.% of the film's, the precursor doesn't go on depositing with its residues, and no foreign solid is named. One is named only if it's favoured at the end of every dose (in unlimited growth, of the precursor's), among the elements and the incomplete set of compounds, nearly all binary, that were calculated. The face also has to hold over one atom a nm² of each of its foreign elements, even if only in whole ligands, so a solid may be favoured within a window too. Of several, the one that gains most for each of its atoms is named, though another may be more stable. Where the cycles swing, and no solid passes that test in all of them, one that passes it in over half of them is named. All four functionals put every checked deposition from a halide, a carbonyl or RuO4 too far uphill, by about half of its enthalpy's mean size, so a lack of growth, or etching, may be false even where they agree.", "doubt": "In the model all sites are alike, and each fragment and top has the best place that was found, so on this face every site can act as the step's edge, and the terraces have no paths of their own. As the precursor lands, a ligand already lets go of much of its hold on the metal, so its binding includes that, and its first barriers aren't those of the whole molecule. Whether a search finds such a form is partly chance, and can make similar precursors' binding differ by over 2 eV. The precursor's carbon has no sink in the model's main runs, so any that stays shuts the face, and limits the growth by assumption. A lack of deposition by the precursor alone, or a window's upper end, is therefore no sign that it's stable. In the other limit, if its carbon can also become graphite with no barrier, which may be too easy, the precursor alone still stops up to 650 °C in rev-vdW-DF2. Other residues, or fragments that don't reach bare C, can still shut the face, so that is no sign of stability either. At 325 °C in rev-vdW-DF2; 325 °C in RPBE the cycles don't settle, but swing, and their mean is given. Such swings need the model's uniform layer, and may not be real.", "rev-vdW-DF2": {"outcomes": {"50 to 175 °C": "no growth of Ir, with solid C favoured", "200 to 350 °C": "self-limited growth, with solid C favoured", "375 to 650 °C": "self-limited growth"}, "°C": [100, 150, 200, 250, 300, 350, 400], "Ir in a cycle": [0, 0.017, 0.36, 2.1, 4.3, 4.3, 4.3], "Ir from the precursor alone, with no sink for its carbon": [0, 0, 0, 0, 0, 0, 0], "Ir from the precursor alone, if its residues can form solids, and its carbon graphite, with no barrier": [0, 0, 0, 0, 0, 0, 0], "still_changing_in_the_last_cycle": "100 and 175 °C", "earlier_cycles_that_did_grow_where_the_last_doesn't,_if_ten_or_more": {"175 °C": 61}, "where_the_layer_swings_from_cycle_to_cycle_so_that_the_last_ones'_mean_is_given": "325 °C", "C left in broken ligands by its first dose": [8.4, 11, 11, 11, 12, 10, 8.4], "at_175_°C_where_the_cycles_give_no_growth": {"left_on_each_nm2": {"H*": 5.3, "O*": 2.5, "CHC*": 2.2, "CC(CF3)O*": 1.5}, "most_limiting_step": "C* + O* → CO*, in the dose and purge of HCOOH. Its barrier on the bare face is 1.30 eV. Made ten times faster both ways, it raises the growth a few cycles later from 0.12 to 0.29, the most of 20 tried that pile up no residue. Over the last 20 of 200 more cycles the mean growth is 0.32 with that haste, and 0.091 without."}}, "r²SCAN+rVV10": {"outcomes": {"50 to 200 °C": "no growth of Ir, with solid C favoured", "225 to 375 °C": "self-limited growth, with solid C favoured", "400 to 650 °C": "self-limited growth"}, "°C": [100, 150, 200, 250, 300, 350, 400], "Ir in a cycle": [0, 0.0086, 0.056, 1.4, 5.5, 4.8, 4.3], "Ir from the precursor alone, with no sink for its carbon": [0, 0, 0.023, 0, 0, 0, 0], "Ir from the precursor alone, if its residues can form solids, and its carbon graphite, with no barrier": [0, 0, 0.015, 0, 0, 0, 0], "still_changing_in_the_last_cycle": "150 °C", "earlier_cycles_that_did_grow_where_the_last_doesn't,_if_ten_or_more": {"175 °C": 10}, "C left in broken ligands by its first dose": [8.4, 8.8, 12, 11, 12, 12, 10], "at_200_°C_where_the_cycles_give_no_growth": {"left_on_each_nm2": {"H*": 5.5, "CC(CF3)O*": 3.5, "O*": 2.5, "CF*": 0.63}, "most_limiting_step": "CHC(CF3)O* → CF3CO* + CH*, in the dose and purge of HCOOH. Its barrier on the bare face is 0.89 eV. Made ten times faster both ways, it raises the growth a few cycles later from 0.057 to 0.095, the most of 18 tried that pile up no residue. Over the last 20 of 200 more cycles the mean growth is 0.12 with that haste, and 0.063 without."}}, "optB88-vdW": {"outcomes": {"50 to 175 °C": "no growth of Ir, with solid C favoured", "200 to 350 °C": "self-limited growth, with solid C favoured", "375 to 650 °C": "self-limited growth"}, "°C": [100, 150, 200, 250, 300, 350, 400], "Ir in a cycle": [0, 0.013, 0.61, 0.18, 1.6, 3.6, 3.9], "Ir from the precursor alone, with no sink for its carbon": [0, 0, 0, 0, 0, 0, 0], "Ir from the precursor alone, if its residues can form solids, and its carbon graphite, with no barrier": [0, 0, 0, 0, 0, 0, 0], "earlier_cycles_that_did_grow_where_the_last_doesn't,_if_ten_or_more": {"175 °C": 25}, "C left in broken ligands by its first dose": [8.4, 12, 11, 10, 10, 8.2, 8.3], "at_175_°C_where_the_cycles_give_no_growth": {"left_on_each_nm2": {"CHC*": 3.2, "H*": 3.1, "O*": 2.7, "CC(CF3)O*": 0.83}, "most_limiting_step": "HCOOH* → HCOO* + H*, in the dose and purge of HCOOH. Its barrier on the bare face is 0.24 eV. Made ten times faster both ways, it raises the growth a few cycles later from 0.11 to 0.22, the most of 21 tried that pile up no residue. Over the last 20 of 200 more cycles the mean growth is 0.2 with that haste, and 0.1 without."}}, "RPBE": {"outcomes": {"50 to 300 °C": "no growth of Ir, with solid C favoured", "325 °C": "self-limited growth, with solid C favoured", "350 °C": "self-limited growth", "375 °C": "no growth of Ir, with solid C favoured", "400 to 650 °C": "self-limited growth"}, "°C": [100, 150, 200, 250, 300, 350, 400], "Ir in a cycle": [0, 0, 0, 0, 0.018, 3.0, 2.6], "Ir from the precursor alone, with no sink for its carbon": [0, 0.023, 0, 0, 0, 0, 0], "Ir from the precursor alone, if its residues can form solids, and its carbon graphite, with no barrier": [0, 0.011, 0, 0, 0, 0, 0], "still_changing_in_the_last_cycle": "150 to 175 °C", "earlier_cycles_that_did_grow_where_the_last_doesn't,_if_ten_or_more": {"225 °C": 22}, "where_the_layer_swings_from_cycle_to_cycle_so_that_the_last_ones'_mean_is_given": "325 °C", "C left in broken ligands by its first dose": [7.0, 11, 8.8, 10, 8.4, 6.4, 6.4], "at_300_°C_where_the_cycles_give_no_growth": {"left_on_each_nm2": {"CF*": 4.7, "C2*": 2.9, "O*": 0.2}, "most_limiting_step": "HCOOH* → HCOO* + H*, in the dose and purge of HCOOH. Its barrier on the bare face is 0.20 eV. Made ten times faster both ways, it raises the growth a few cycles later from 0.018 to 0.03, the most of 25 tried that pile up no residue. Over the last 20 of 200 more cycles the mean growth is 0.033 with that haste, and 0.018 without."}}, "rev-vdW-DF2, if every adsorbate crowds every other": {"50 to 225 °C": "no growth of Ir, with solid C favoured", "250 to 300 °C": "self-limited growth, with solid C favoured", "325 °C": "no growth of Ir, with solid C favoured", "350 °C": "self-limited growth", "375 to 450 °C": "no growth of Ir, with solid C favoured", "475 to 525 °C": "self-limited growth, with solid C favoured", "550 to 650 °C": "self-limited growth"}}, "one_simulated_cycle": {"about": "Cycle 16 of rev-vdW-DF2's simulation at 400 °C, on each nm². Only the largest amounts are given.", "doses": [{"dose": "Ir(hfac)(CO)2", "gases_given_off_less_taken_up": {"CO(g)": 15, "Ir(hfac)(CO)2(g)": -4.3, "CF3CHO(g)": 4.1, "CF2CO(g)": 0.32, "HF(g)": 0.22}, "left_after_its_purge": {"CF*": 4.4, "CF2*": 4.1, "O*": 0.55, "F*": 0.16}}, {"dose": "HCOOH", "gases_given_off_less_taken_up": {"HCOOH(g)": -61000, "H2(g)": 36000, "CO2(g)": 36000, "CO(g)": 25000, "H2O(g)": 25000, "HF(g)": 13}, "left_after_its_purge": {"CO*": 2.0, "O*": 0.56}}]}, "simulated_window_up_to_400_°C": {"rev-vdW-DF2": "375 to 400 °C", "r²SCAN+rVV10": "400 °C", "optB88-vdW": "375 to 400 °C", "RPBE": "350 and 400 °C", "agreement": "All have one, and share 400 °C.", "rev-vdW-DF2, if every adsorbate crowds every other": "350 °C", "what the precursor's own deposition leaves of each window if its carbon can also become graphite with no barrier": {"rev-vdW-DF2": "375 to 400 °C", "r²SCAN+rVV10": "400 °C", "optB88-vdW": "375 to 400 °C", "RPBE": "350 and 400 °C"}, "caveat": "Within rev-vdW-DF2's window, a long dose of the precursor by itself favours solid C. It might go on decomposing on that solid, which the model can't show, so a real window may end far lower.", "solids_within_a_cycle": "At 400 °C rev-vdW-DF2 favours solid C after Ir(hfac)(CO)2, by 0.21 eV an atom. The model keeps such atoms on top, for another dose to remove, so a real film may be less pure, or that solid.", "self-limited growth, without the window's other conditions": {"rev-vdW-DF2": "200 to 400 °C", "r²SCAN+rVV10": "225 to 400 °C", "optB88-vdW": "200 to 400 °C", "RPBE": "325 to 350 and 400 °C"}}}